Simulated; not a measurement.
{"property": "capture of carriers at a defect's level", "host": "zinc-blende BAs", "formula": "BAs", "space_group": "F-43m", "defect": "an interstitial H", "symbol": "H_i", "level": "(+1/0)", "series": ["Capture at the levels of H_i in zinc-blende BAs", "Capture at the (+1/0) level of H_i in zinc-blende BAs, alone and with a neighbouring defect", "Capture at the (+1/0) level of interstitials in zinc-blende BAs", "Capture at the (+1/0) level of interstitial H, in several hosts"], "method": "Every value is calculated by DFT, and not measured, in our plane-wave PAW DFT code. Each is under its method's name: the screened hybrid HSE06; DD-r²SCAN, which is r²SCAN with a share of 1/ε∞ = 0.107 of unscreened exact exchange; the middle-range hybrid HISS; or plain r²SCAN, whose gap is too narrow. The cell has 216 sites, on r²SCAN's lattice, with a shifted 2×2×2 k-mesh and smooth cutoffs centred on 480 eV (HSE06 and HISS) and 510 eV (DD-r²SCAN and r²SCAN). The defect's runs and the band edges take large frozen cores for As. Each charge's start came from a search of many sites, shapes and spins in r²SCAN and HSE06, on an earlier build. HSE06 relaxed those starts. To find two states that a downhill path joins, one charge's structure is then given the other charge and relaxed. Each method relaxed both states at those spins, and followed each along the line through the minima, with closed shells kept unpolarised. Lower electronic states were searched for at both minima's structures, and not at the other points. The points take a looser SCF tolerance than the default, which moved a test's energy by under 0.2 meV. Where the carrier leaves its orbital on the defect, the difference of the two curves is extended as a straight line. Levels have Kumagai and Oba's correction (Phys. Rev. B 89, 195205), and count from that method's own band edges. The ions beyond the cell are added, as a second vibration that a point charge displaces, to the relaxation energies, Huang–Rhys factors, light, barriers and cross-sections. Cross-sections follow Alkauskas, Yan and Van de Walle (Phys. Rev. B 90, 075202), on each method's anharmonic curves. All take HSE06's electron–phonon coupling with the bands within 26 meV of the edge, uncorrected for the cell's charge, and a point charge's Sommerfeld factor at HSE06's harmonic mean mass. That analysis is by our own code. There is no spin–orbit coupling, dispersion term, vibrational entropy or narrowing of the gap by vibrations.", "lab_check": {"result": "This kind missed most of the marks that were set before it was compared with measurements. Only its levels passed. The figures are HSE06's, mostly for Si, Ge and GaN, and no gate oxide or silicon nitride was checked.", "levels": "Passed in HSE06 and DD-r²SCAN, and missed in the other two. 55 of 57 were found, and missed by 0.13 eV on average (10% of the gap), and by up to 0.67. DD-r²SCAN's missed by 0.13, HISS's by 0.18 and r²SCAN's by 0.28. Differences within a host missed by 0.14 eV, which is 90% of their mean size, though those over 0.2 eV had the right sign in 93% of pairs. The only three in oxides (Ga₂O₃ and ZnO) were all about 0.4 eV too shallow (34 to 71% of their depth). HSE06's gaps of GaN and AlN are 8% too narrow, and the other hybrids' 5 to 16% too wide. Oxides' gaps may be further off.", "relaxation_energies": "Missed. 20 were too large by 0.17 eV on average (53% of the measured mean), as an offset and not a factor, and the other hybrids' were larger still. In GaN about 0.07 eV of that comes from how the measured ones are defined. Changes within a host were good to 28%, and those over 0.1 eV had the right sign in 96% of pairs. Ten phonon energies were 37% too low, largely as they leave out the ions beyond the cell.", "light": "Missed. All 16 energies were too low, by 0.45 eV on average (17%; DD-r²SCAN's missed by 12% and HISS's by 11%) and by up to 1.3 in ZnO, though changes over 0.2 eV within a host all had the right sign. Ten widths in GaN were within 11% on average, but their order was unreliable.", "cross_sections": "Missed badly. 30 of 44 got a value. The 16 that release under three times their relaxation energy were off by a median factor of 10, and by up to 10⁵. The other 14 were off by a median factor of about 6,000, and by up to 10¹⁰ or more, nearly all too low, as were all 7 at attractive centres.", "barriers": "Missed. The cross-sections' own had a value for only 11, which missed by 0.02 eV on average, or as much as their size. Of the 16 classical barriers on the curves, 8 were under 0.1 eV, and the rest were 0.12 to 2.3 eV. So a high barrier or a small cross-section here doesn't show that the real capture is slow."}, "known_error": "A random sample, of 69 levels of 25 defects, was repeated in HSE06 in a cell about twice as large, at one k-point. In gaps over 2 eV the levels moved by 0.3% of the gap on average, the relaxation energies by 1.5% of their mean and the barriers by 5% of theirs. In narrower gaps those were 1.3%, 7% and 27%, the last mostly in a few cases. Cross-sections typically moved under twofold, but at worst by over 10⁵ (in Ge). By the later, fuller set of those repeats, about one in nine distances between the minima, and one in seven Huang–Rhys factors, moved by 10% or more. Searching 26 crossings in all coordinates changed their barriers by about 20% of their mean, and lowered 5 by over 0.1 eV. In a small cell, VASP's HSE06 repeated 172 sums of the two relaxation energies to 0.3% of their mean in the wider gaps, and to 0.5% in the narrower. In one more it ended in another electronic state, and was 55% higher. A barrier that rests on an extended curve is rough. Searching 61 defects again, with three times the random moves, found a lower state at 7 of their 183 stable charges (4%).", "definitions": "Q is the mass-weighted distance along the straight line from the higher charge's minimum (x = 0) to the lower's (x = 1). A charge's relaxation energy is its energy at the other's structure above its own minimum. Its phonon energy is from the cell's curvature along Q about that minimum, and its Huang–Rhys factor counts the phonons in its relaxation. A barrier on the curves is the least classical energy at which the two states meet, with the carrier at its band's edge. Tunnelling or a crossing off the line can make a real activation energy far lower, and a repulsive centre's field adds to it. Marcus's is (released − λ)²/4λ, for the mean relaxation energy λ, where the two are within twofold. A capture is inverted if it releases more than the final charge's relaxation energy. Light's energies are vertical ones, between the level and that band's edge. They're given where they lie in the gap and both charges keep the carrier on the defect, and don't show that it glows. A width is at half height, for a Gaussian. It takes one vibration along the line for all those in the cell, and so is narrower than they would give wherever soft and stiff ones both take part. A cross-section is for direct capture by many phonons alone, into one final structure, and is the coefficient over √(3kT/m), with the density-of-states mass. It leaves out capture through excited or hydrogen-like states, other vibrations, Auger capture and light, so a real one can be far larger. The carrier is taken to be in its band, though many oxides trap holes by themselves. A host's atom between the sites, with an empty site beside it, has sometimes just swung aside by about 1 Å, with its bonds whole. A small v is a vacancy.", "band_gap_eV": {"HSE06": 1.83, "DD-r²SCAN": 1.88, "HISS": 2.15, "r²SCAN": 1.38}, "level_above_valence_band_eV": {"HSE06": 0.64, "DD-r²SCAN": 0.58, "HISS": 0.81, "r²SCAN": 0.34}, "distance_between_the_minima_u½Å": {"HSE06": 1.71, "DD-r²SCAN": 1.47, "HISS": 1.61, "r²SCAN": 1.33}, "longest_move_of_an_atom_Å": {"HSE06": 0.41, "DD-r²SCAN": 0.32, "HISS": 0.34, "r²SCAN": 0.29}, "states": [{"charge": 1, "net_spin_μB": 0, "structure_in_HSE06": "One H lies between the sites, with 1 B at 1.27 Å. Of the host's other atoms, these have drawn apart: B–As from 2.07 to 2.75 Å.", "relaxation_energy_eV": {"HSE06": 0.21, "DD-r²SCAN": 0.2, "HISS": 0.25, "r²SCAN": 0.16}, "phonon_energy_meV": {"HSE06": 27, "DD-r²SCAN": 29, "HISS": 30, "r²SCAN": 29}, "Huang_Rhys_factor": {"HSE06": 7.8, "DD-r²SCAN": 6.8, "HISS": 8.3, "r²SCAN": 5.7}}, {"charge": 0, "net_spin_μB": 1, "structure_in_HSE06": "One H lies between the sites, with 1 B at 1.20 Å. Of the host's other atoms, these have drawn apart: B–As from 2.07 to 2.96 Å.", "relaxation_energy_eV": {"HSE06": 0.32, "DD-r²SCAN": 0.26, "HISS": 0.32, "r²SCAN": 0.21}, "phonon_energy_meV": {"HSE06": 31, "DD-r²SCAN": 31, "HISS": 31, "r²SCAN": 31}, "Huang_Rhys_factor": {"HSE06": 10.0, "DD-r²SCAN": 8.3, "HISS": 10.0, "r²SCAN": 6.7}}], "electron_capture": {"reaction": "H_i(+1) + e⁻ → H_i(0)", "centre": "attractive", "energy_released_eV": {"HSE06": 1.19, "DD-r²SCAN": 1.3, "HISS": 1.34, "r²SCAN": 1.04}, "barrier_rests_on_an_extended_curve_in": "HSE06, DD-r²SCAN, HISS and r²SCAN", "barrier_on_the_curves_eV": {"HSE06": 0.55, "DD-r²SCAN": 0.76, "HISS": 0.63, "r²SCAN": 0.62}, "Marcus's_barrier_eV": {"HSE06": 0.8, "DD-r²SCAN": 1.26, "HISS": 0.95, "r²SCAN": 0.98}, "emitted_light_eV": {"HSE06": 0.86, "DD-r²SCAN": 1.04, "HISS": 1.01, "r²SCAN": 0.83}, "its_width_at_0_K_eV": {"HSE06": 0.25, "DD-r²SCAN": 0.23, "HISS": 0.25, "r²SCAN": 0.2}, "absorbed_light_that_frees_the_carrier_eV": {"HSE06": 1.4, "DD-r²SCAN": 1.5, "HISS": 1.59, "r²SCAN": 1.2}, "doubts_on_the_cross_section": "In HSE06 the capture releases over three times its relaxation energy, where one vibration gives far too little, and other routes usually take over. An attractive centre often captures much faster through its hydrogen-like states.", "direct_multiphonon_cross_section_at_300_K_cm²": {"HSE06": 3.2e-20, "DD-r²SCAN": 6.3e-23, "HISS": 1.7e-21, "r²SCAN": 3.3e-21}, "its_range_among_the_hybrids_in_decades": 2.7, "in_HSE06": {"coupling_eV_per_u½Å": 0.016, "coupling_taken_at": "H_i(0)", "Sommerfeld_factor_at_300_K": 9.2, "coefficient_at_300_K_cm³_per_s": 6.2e-13, "cross_section_cm²": {"150 K": 5.8e-22, "450 K": 5.7e-19}, "its_activation_energy_near_300_K_eV": 0.18}}, "hole_capture": {"reaction": "H_i(0) + h⁺ → H_i(+1)", "centre": "neutral", "energy_released_eV": {"HSE06": 0.64, "DD-r²SCAN": 0.58, "HISS": 0.81, "r²SCAN": 0.34}, "barrier_on_the_curves_eV": {"HSE06": 1.02, "DD-r²SCAN": 0.5, "HISS": 0.89, "r²SCAN": 0.08}, "Marcus's_barrier_eV": {"HSE06": 0.13, "DD-r²SCAN": 0.14, "HISS": 0.24, "r²SCAN": 0.03}, "emitted_light_eV": {"HSE06": 0.43, "DD-r²SCAN": 0.38, "HISS": 0.56, "r²SCAN": 0.17}, "its_width_at_0_K_eV": {"HSE06": 0.14, "DD-r²SCAN": 0.16, "HISS": 0.18}, "absorbed_light_that_frees_the_carrier_eV": {"HSE06": 0.96, "DD-r²SCAN": 0.84, "HISS": 1.14, "r²SCAN": 0.55}, "doubts_on_the_cross_section": "In HSE06 the capture releases over three times its relaxation energy, where one vibration gives far too little, and other routes usually take over.", "direct_multiphonon_cross_section_at_300_K_cm²": {"HSE06": 2.5e-20, "DD-r²SCAN": 1.9e-18, "HISS": 4.2e-21, "r²SCAN": 1.6e-15}, "its_range_among_the_hybrids_in_decades": 2.7, "in_HSE06": {"coupling_eV_per_u½Å": 0.021, "coupling_taken_at": "H_i(+1)", "Sommerfeld_factor_at_300_K": 1.0, "coefficient_at_300_K_cm³_per_s": 4.3e-13, "cross_section_cm²": {"150 K": 3.8e-21, "450 K": 1.3e-19}, "its_activation_energy_near_300_K_eV": 0.1}}, "agreement_between_methods": {"the_level_lies": {"in the gap's lower half": "HSE06, DD-r²SCAN, HISS and r²SCAN"}, "the_lower_barrier_on_the_curves_is": {"the electron's": "HSE06 and HISS", "the hole's": "DD-r²SCAN and r²SCAN"}, "the_electron's_capture_is": {"inverted": "HSE06, DD-r²SCAN, HISS and r²SCAN"}, "the_hole's_capture_is": {"inverted": "HSE06, DD-r²SCAN, HISS and r²SCAN"}, "range_of_λ_among_the_hybrids_as_percent_of_its_mean": 23}, "atoms_in_HSE06": {"orbital_that_takes_the_carrier": "By Löwdin's projections at x = 0.5 and one k-point, which can make like atoms differ, it has 44% on As1 (mostly p) and 18% on B1 (mostly p), and 6% on the half of the atoms that is furthest from the defect.", "bonds_and_near_distances_that_change_most_Å_from_+1_to_0": ["H1–As1 1.602 → 1.753", "B1–H1 1.269 → 1.204", "B1–As2 2.058 → 2.023", "B4–As3 2.091 → 2.057", "B2–As1 2.040 → 2.019", "B3–As1 2.039 → 2.019"], "columns": "atom | place at x = 0, in Å from the defect's middle | move to x = 1, in Å | moments at x = 0 and 1, in μB", "nearest_atoms": ["H1 | 0.00 0.00 0.00 | 0.14 0.13 -0.36 | 0.00 0.04", "B1 | -0.52 -0.53 -1.02 | -0.03 -0.03 -0.03 | 0.00 0.13", "As1 | 1.07 1.06 0.55 | 0.09 0.09 0.10 | 0.00 0.39", "As2 | -1.62 -1.63 0.34 | 0.02 0.02 -0.01 | 0.00 0.01", "B2 | -0.34 2.10 1.60 | 0.00 0.01 0.01 | 0.00 0.01", "B3 | 2.11 -0.35 1.60 | 0.01 0.00 0.01 | 0.00 0.01", "B4 | 2.09 2.08 -0.88 | 0.03 0.03 0.03 | 0.00 0.01", "As3 | 3.27 3.26 0.37 | 0.02 0.02 -0.01 | 0.00 0.04"]}, "curves_in_HSE06": {"columns": "x | Q in u½Å | the cell's energy in eV above its own minimum, of H_i(+1) | of H_i(0). Brackets mark a point that the curve leaves out, as one charge's electrons are changing their state there or before it, and a dash one that wasn't obtained.", "points": ["-2.90 | -4.97 | 2.223 | –", "-2.17 | -3.72 | 1.349 | –", "-1.44 | -2.47 | 0.607 | (1.531)", "-0.73 | -1.25 | 0.150 | 0.945", "0.00 | 0.00 | 0.000 | 0.320", "0.25 | 0.43 | 0.015 | 0.181", "0.50 | 0.86 | 0.056 | 0.081", "0.75 | 1.28 | 0.121 | 0.021", "1.00 | 1.71 | 0.208 | 0.000", "1.66 | 2.83 | 0.582 | 0.159", "2.25 | 3.85 | 1.195 | 0.630", "2.81 | 4.81 | 2.084 | 1.397", "3.45 | 5.90 | 3.376 | 2.555"]}, "host_crystal": {"primitive_cell_Å": ["2.3922 -2.3922 0.0000", "-2.3922 0.0000 -2.3922", "2.3922 2.3922 0.0000"], "supercell_matrix": [[-3, 0, 3], [-3, 0, -3], [-3, -6, -3]], "nearest_image_Å": 14.4, "means_over_directions_in_r²SCAN": {"optical_permittivity": 9.33, "static_permittivity": 9.39, "mean_longitudinal_optical_phonon_meV": 87}, "masses_of_one_band_and_valley_in_HSE06": {"electron": {"density_of_states": 0.35, "harmonic_mean": 0.28}, "hole": {"density_of_states": 0.47, "harmonic_mean": 0.22}}}, "run_times": ["HSE06 relaxation and search for lower electronic states in our DFT code, 3 runs (217 atoms): 41 to 48 s each on one H100.", "HSE06 in our DFT code: both charges' relaxations, the points of both curves, and the searches for lower electronic states (217 atoms): 371 s on one H100.", "HSE06 relaxation of the perfect supercell, and band edges in the primitive cell, in our DFT code (216 atoms): 16 s on one H100.", "HSE06 electron–phonon couplings with the band edges in our DFT code (217 atoms): 350 s on one H100.", "DD-r²SCAN in our DFT code: both charges' relaxations, the points of both curves, and the searches for lower electronic states (217 atoms): 573 s on one H100.", "DD-r²SCAN relaxation of the perfect supercell, and band edges in the primitive cell, in our DFT code (216 atoms): 26 s on one H100.", "HISS in our DFT code: both charges' relaxations, the points of both curves, and the searches for lower electronic states (217 atoms): 402 s on one H100.", "HISS relaxation of the perfect supercell, and band edges in the primitive cell, in our DFT code (216 atoms): 27 s on one H100.", "r²SCAN in our DFT code: both charges' relaxations, the points of both curves, and the searches for lower electronic states (217 atoms): 2,838 s on 32 vCPUs (AMD EPYC 9755).", "r²SCAN relaxation of the perfect supercell, and band edges in the primitive cell, in our DFT code (216 atoms): 161 s on 32 vCPUs (Intel Xeon)."]}